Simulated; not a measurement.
{"material": "amorphous As₄₀Te₃₄Se₂₆", "nominal_atomic_percent": {"As": 40.0, "Se": 26.0, "Te": 34.0}, "how_its_cells_were_made": "A learned potential (a NEP) cooled 6 melts of about 100 atoms (starting temperature 1200 K) at 0.7 K/ps, under 0.3 GPa, and another, PET-MAD, annealed them. VASP, in r²SCAN+rVV10 without spin, then relaxed each glass's atoms and volume at 0 K. The melts were cooled under a load, which was chosen to bring six trial glasses near their measured densities. So fast a quench leaves more disorder than a real glass has, and the composition may really crystallise or unmix.", "cell": "Number 2 of 5. One cell's values scatter about the glass's.", "atoms_in_the_cell": {"As": 40, "Se": 26, "Te": 34}, "structure": {"method": "A learned potential's quench, last relaxed in r²SCAN+rVV10 by our DFT code.", "cubic_cell_side_angstrom": 14.624, "positions_angstrom": {"As": [[11.42, 4.81, 0.05], [10.91, 1.47, 4.01], [2.48, 13.83, 5.33], [11.53, 8.76, 12.8], [5.28, 13.48, 10.53], [11.85, 11.19, 12.16], [2.52, 3.26, 1.19], [9.96, 12.03, 13.6], [4.49, 4.98, 13.11], [2.39, 6.16, 10.27], [10.89, 5.78, 11.11], [6.89, 5.45, 12.76], [8.54, 4.21, 2.4], [8.56, 1.09, 10.17], [2.74, 3.84, 9.34], [8.63, 2.53, 4.18], [8.87, 13.83, 3.31], [3.46, 12.06, 13.91], [13.1, 10.81, 5.71], [1.58, 2.79, 6.15], [3.22, 9.59, 4.21], [7.22, 2.12, 11.99], [5.13, 3.53, 6.53], [2.05, 14.49, 1.6], [14.57, 9.0, 2.4], [14.15, 7.49, 5.58], [4.57, 6.94, 0.06], [10.23, 11.2, 8.94], [1.59, 12.74, 7.35], [8.85, 12.92, 11.62], [13.8, 6.78, 9.08], [6.55, 9.67, 5.68], [12.02, 4.67, 6.28], [9.24, 10.6, 3.45], [10.36, 13.14, 6.18], [4.32, 8.44, 12.67], [7.77, 8.61, 3.76], [10.67, 1.34, 13.0], [12.78, 8.94, 4.09], [3.04, 1.67, 3.04]], "Se": [[9.75, 10.8, 6.62], [0.53, 5.75, 11.78], [1.8, 7.75, 3.42], [1.4, 1.48, 14.58], [13.43, 11.29, 13.99], [10.9, 8.18, 10.57], [4.91, 4.64, 8.7], [4.62, 8.17, 5.6], [8.18, 13.94, 5.64], [4.25, 13.59, 0.99], [3.22, 4.4, 5.34], [9.93, 6.2, 13.28], [12.47, 7.75, 7.32], [6.77, 5.21, 5.89], [7.6, 11.98, 2.4], [10.42, 13.59, 8.54], [13.93, 5.18, 4.88], [8.76, 2.62, 13.74], [7.49, 1.02, 2.62], [1.4, 6.83, 8.13], [4.49, 12.55, 5.33], [0.86, 1.93, 4.02], [3.07, 0.98, 6.88], [12.11, 2.26, 5.91], [9.05, 9.83, 14.14], [6.96, 6.71, 0.21]], "Te": [[5.16, 11.95, 7.79], [7.8, 10.85, 10.01], [2.33, 10.93, 10.64], [13.07, 14.36, 11.65], [13.89, 13.89, 7.2], [0.53, 12.99, 12.94], [3.81, 9.67, 8.63], [14.21, 0.86, 9.45], [6.78, 14.14, 12.76], [14.47, 9.81, 10.28], [13.22, 12.68, 3.91], [4.96, 9.58, 2.11], [6.39, 5.31, 3.37], [10.65, 9.44, 1.5], [0.99, 10.33, 6.49], [3.22, 2.52, 11.56], [10.49, 5.8, 3.15], [9.43, 7.26, 5.23], [11.43, 0.05, 0.57], [13.11, 4.24, 8.65], [0.75, 11.53, 2.47], [12.54, 3.2, 12.93], [6.19, 7.42, 11.15], [8.78, 5.46, 9.55], [6.26, 0.69, 8.93], [4.97, 3.14, 0.3], [14.35, 8.17, 12.7], [7.61, 8.59, 7.84], [5.63, 10.72, 13.13], [2.66, 9.9, 0.61], [2.84, 14.5, 10.78], [13.5, 6.31, 0.48], [9.27, 3.01, 8.5], [12.42, 2.19, 2.01]]}}, "density": {"method": "The volume that VASP's r²SCAN+rVV10 gave after the learned potential's quench.", "known_error": "It was about 4% under the measured density in 32 chalcogenide glasses and films.", "g_per_cm3": 4.98}, "thermal_conductivity": {"method": "Calculated by the harmonic theory of Allen and Feldman, in r²SCAN+rVV10 without spin, by our plane-wave PAW DFT code. That relaxed the cell's atoms again at its volume, to 0.003 eV/Å, and found its force constants by perturbation theory, at 300 eV and Γ. They were interpolated to 4×4×4 wavevectors, with the long-ranged forces of the Born charges. A mode's diffusivity sums its couplings to the others by the heat flux, and we gave that sum's delta function a Gaussian's standard deviation of 0.33 meV, which is four spacings of the lower half of the modes. The modes have Bose–Einstein statistics, and the structure is frozen at every temperature. Anharmonicity, the long free paths of sound waves, any electrons' heat and a film's interfaces are left out.", "known_error": "It usually reads low, and it failed its check on changes. For about 35 chalcogenide glasses and films at room temperature, it gave a median of about 0.75 of the measured value, and 0.6 to 1.15 for eight in ten. Most bulk selenides read about 0.7, as did Ge₂Sb₂Te₅, the best-measured film, while one laboratory's films and two Te-rich glasses mostly read high. It followed the changes among bulk Ge–Ga–Se glasses, but among like tellurides it did worse than assuming none. Other temperatures are unchecked, and many such glasses soften or crystallise below 600 K.", "at_300_k_w_per_m_k": 0.127, "along_x_y_and_z_at_300_k_w_per_m_k": [0.112, 0.155, 0.114], "by_temperature_w_per_m_k": {"100 K": 0.119, "150 K": 0.124, "200 K": 0.125, "250 K": 0.126, "300 K": 0.127, "400 K": 0.127, "500 K": 0.128, "600 K": 0.128}}, "dielectric_response": {"method": "Perturbation theory in r²SCAN+rVV10 by our DFT code, on one shifted k-point, with the ions' part from the harmonic modes at Γ. One soft mode can dominate that part in a cell.", "known_error": "These weren't checked against measurements, and defect levels in a quenched cell's gap can inflate them. In 99 chalcogenide cells the electronic constant was a median 6% above that of a method in VASP, and the static one 9%. In this cell, the program warned that the k-points may be too few for this response.", "electronic_dielectric_constant": 12.6, "static_dielectric_constant": 19.6, "mean_born_charges_e": {"As": 1.07, "Se": -1.26, "Te": -0.3}}, "notes_on_the_results": {"remarks": ["One melt gave no relaxation. The relaxation stalled."]}, "run_times": ["r²SCAN+rVV10 relaxation, perturbation theory with a field and Allen–Feldman sums in our DFT code (100 atoms): 1,230 s on 16 vCPUs (AMD EPYC)."]}